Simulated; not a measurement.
{"formula": "Cs2Cu2HfS4", "space_group": "C2/m", "property": "refractive index and optical absorption", "method": {"name": "r²SCAN by independent particles, moved to HSE06's gap, without excitons, local fields, phonons or spin–orbit coupling", "program": "dft", "known_error": "In our tests on 54 crystals with direct gaps over 1.2 eV, it missed the refractive index measured below the gap by 3% on average, while Abbe numbers were about a quarter too high, and absorption near the edge was often only half the measured."}, "notes": ["The onsets share the error of HSE06's gap. In our tests on nine compounds of Cu with an early transition metal, HSE06 was usually too wide, by 0.3 eV on average, and in two such oxides of Ag it was within 0.25.", "The remaining notes are on the crystal's structure and ground state.", "r²SCAN puts Cu's and Ag's filled d levels too high, so such a compound's gap is typically 0.6 to 1.1 eV too narrow, and can close."], "caution": "Some of these results are doubtful; see the notes after them.", "values": {"refractive_index_at_long_wavelengths": 2.51, "electronic_permittivity": 6.3, "refractive_index_at_589_nm": 2.76, "refractive_index_at_589_nm_by_polarisation": {"perpendicular to the ab plane": 2.44, "along b": 2.79, "along a": 3.02}, "birefringence_at_long_wavelengths": 0.36, "birefringence_at_589_nm": 0.583, "abbe_number": null, "onset_of_direct_absorption_at_1_per_μm_eV": 1.87, "onset_above_band_gap_eV": 0.84, "onset_of_direct_absorption_at_10_per_μm_eV": 2.8, "direct_absorption_at_589_nm_per_μm": 3.0, "efficiency_of_an_ideal_solar_cell_0.5_μm_thick_by_direct_absorption_percent": 16.9}, "structure": {"cell": {"a": 14.12, "b": 3.851, "c": 8.067, "beta": 107.28}, "sites": [["Cs", "4i", 0.14, 0, 0.5632], ["Cu", "4i", 0.3201, 0, 0.0151], ["Hf", "2a", 0, 0, 0], ["S", "4i", 0.188, 0, 0.1532], ["S", "4i", 0.48, 0, 0.2048]], "relaxed_in": "r²SCAN", "starting_structure": "a calculated one from the Alexandria database"}, "ground_state": {"method": "r²SCAN", "program": "dft", "energy_above_hull_meV_per_atom": 35, "magnetic_order": "none"}, "notes_on_the_results": {"notes": ["Every transition is moved up by 0.69 eV, which makes the least direct gap 1.04 eV, as in HSE06. That is also its band gap, to within 0.02 eV.", "The transition across r²SCAN's least direct gap, at Γ, is forbidden or nearly so: its Kane energy 2|p|²/m is under 0.01 eV. The first transition at that point whose mean Kane energy is 1 eV or more lies 1.92 eV higher.", "Direct absorption that is under 1 per μm, but can still matter in a thick piece, begins at the least direct gap of 1.04 eV.", "Some polarisation reaches 1 per μm at 1.30 eV, but from 1.38 to 1.54 eV none does, and only at 2.85 eV do they all. The first polarisation lies along b and the last perpendicular to the ab plane, 90° apart. In between, the strongest absorption falls back to 0.62 per μm, at 1.50 eV.", "Up to 8 eV, the mean ε₂, smoothed by 0.1 eV, has peaks of 0.72 at 2.1 eV, 6.8 at 3.1 eV, 4.1 at 4.7 eV and 6.2 at 6.7 eV.", "Light of 589 nm lies above the direct gap, so the index there is the real part of a complex one, which we haven't tested and which can change fast with the wavelength. The mean index rises by 0.2230 from 656 to 486 nm, for an Abbe number of 7.9, which doesn't count, since the crystal absorbs at or near those wavelengths.", "Sunlight (AM1.5G) offers 46.5 mA/cm² above the band gap of 1.03 eV, of which a film 500 nm thick on a mirror, with no reflection at its front, absorbs 25.3. With only the radiative loss of a perfect absorber with that gap, a film's efficiency would be 16.9%. That is as uncertain as the absorption near the edge.", "The shift exceeds the gap that it corrects, so the strength of the absorption near the edge is uncertain.", "A weaker band lies below the main absorption, and the onset at 1 per μm may be either's."]}, "run_times": {"this_property": ["HSE06 single point with band energies (9 atoms, 80 k-points, bands at 3 k-points): 28 s on 16 vCPUs (Intel Xeon).", "r²SCAN single point with independent-particle optics (9 atoms, 160 k-points, 80-point k-mesh for the optics, 98 bands, k·p interpolation between the k-points): 61 s on 4 vCPUs (Intel Xeon).", "r²SCAN single point with independent-particle optics (9 atoms, 160 k-points, 1 k-point for the optics, 17 empty bands): 55 s on 4 vCPUs (Intel Xeon).", "Together these used 15 vCPU-minutes."]}}